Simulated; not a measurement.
{"formula": "CdZn4Te4Se", "space_group": "Imm2", "property": "point defect", "of": {"defect": "In on Cd's site"}, "method": {"name": "r²SCAN+rVV10 supercell at one k-point, searched from several starting structures in PBEsol, corrected for its size, and set against HSE06's band edges", "program": "VASP 6.6.1, with our DFT code for the band edges and the permittivity, and pydefect 0.10.1 for the correction"}, "notes": ["Charges from +1 to −1 were calculated, in a supercell of 50 atoms whose images lie 10.5 Å apart. There, at one mean-value k-point, away from Γ, VASP relaxed twelve defect structures with PBEsol, and then, with r²SCAN+rVV10, the best at each charge that the defect held. A relaxation stops, often at its first step in the second functional, once it is predicted to gain under 4 meV more in the first or 8 meV in the second, and that gain is counted. One that runs out of steps may have up to 50 meV left. The size correction (after Kumagai and Oba) uses a static permittivity of 10.3.", "Only the nearest neighbours are listed, so longer bonds may be left out.", "The remaining notes are on the crystal's structure and ground state.", "The gap in r²SCAN+rVV10 is typically 20 to 30% too narrow, by our tests.", "With spin–orbit coupling a gap in r²SCAN+rVV10 is usually too narrow, so it needn't be nearer the real one than the gap without."], "caution": "Some of these results are doubtful; see the notes after them.", "values": {"host_band_gap_eV": 2.03, "stable_charges": null, "transition_levels": [{"charges": "+1/0", "above_valence_band_eV": null, "below_conduction_band_eV": null}, {"charges": "0/-1", "above_valence_band_eV": null, "below_conduction_band_eV": null}], "formation_energy_with_fermi_level_at_valence_band_top_eV": {"+1": -0.68, "0": null, "-1": 2.86}, "formation_energy_with_fermi_level_in_mid_gap_eV": null, "growth_for_these_energies": {"favours_the_defect": "most", "chemical_potentials_from_elements_at_0_K_eV": {"In": -0.01, "Cd": -0.16}, "in_equilibrium_with": ["the phases into which the crystal would decompose, in its place", "solid CdTe from the Materials Project", "solid InTe (structure by analogy)"]}, "unpaired_electrons": {"+1": 0, "0": 1, "-1": 0}}, "structure": {"cell": {"a": 4.304, "b": 21.417, "c": 6.097}, "sites": [["Cd", "2a", 0, 0, 0], ["Zn", "4d", 0, 0.2029, 0.0334], ["Zn", "4d", 0, 0.4032, 0.0313], ["Te", "4d", 0, 0.1029, 0.2845], ["Te", "4d", 0, 0.3027, 0.2844], ["Se", "2b", 0, 0.5, 0.2459]], "relaxed_in": "r²SCAN+rVV10", "starting_structure": "a calculated one, made by putting other elements into a structure from the Materials Project or the Crystallography Open Database and relaxing it with the learned potential PET-OMat"}, "ground_state": {"method": "r²SCAN+rVV10", "program": "our DFT code", "energy_above_hull_meV_per_atom": 13, "magnetic_order": "none"}, "notes_on_the_results": {"notes": ["Aligned by the mean electrostatic potential, HSE06's valence-band top lies 0.26 eV below r²SCAN+rVV10's, and its conduction-band bottom 0.22 eV above r²SCAN+rVV10's, whose gap is 1.55 eV with the supercell's settings. These values leave out spin–orbit coupling, which narrows the ground state's gap by 0.23 eV. Unless it is said below, a deep level stays put while those edges move, so its depth changes by that edge's shift.", "The charges' crossing (+1/−1) lies 1.77 eV above the valence-band top.", "At a charge of +1, it has 2 Se at 2.62 Å and 2 Te at 2.78 Å, where Cd had 2 Se at 2.65 Å and 2 Te at 2.81 Å. At a charge of −1, it has 2 Se at 2.82 Å, 1 Te at 2.97 Å and 3 Zn at 3.09 to 3.32 Å, where Cd had 2 Se at 2.65 Å and 2 Te at 2.81 Å (of which 1 Te is now 3.89 Å away), and lies 1.5 Å off the site. At a charge of 0 the defect has the localised electron. 34% of its orbital is on one In, with 27% in all on two Se and 21% in all on two Te nearby. The In's 2 bonds to Se, of 2.62 Å, lengthen by 0.16 Å, and its 2 bonds to Te, of 2.78 Å, lengthen by 0.16 Å.", "These energies put the crystal 13 meV per atom above its competing phases of other formulas, which is within the functional's error, so it is taken as level with them, which narrows the chemical potentials' range or fixes them.", "The following capture's numbers are only for information, and aren't settled, since the energy of one of its two charges isn't. At a charge of 0 the defect can capture a hole from the valence-band top, which frees 1.66 eV. The atoms then move, by 4.4 amu^½ Å in mass-weighted distance, and give 0.42 eV to phonons, so the emission peaks at 1.24 eV. Of that relaxation, 0.06 eV is the correction for the cell's size, mostly for the ions' polarisation beyond it. The motion and its forces are only those within the cell. By the forces that set off that motion, the phonons' mean energy is 17 meV, and so the Huang–Rhys factor is 24. That makes the band 0.20 eV wide at half its height in the cold, and 0.35 eV at 300 K. The two states' parabolas cross 0.91 eV up, which is the classical barrier to capture without light. Any error in HSE06's gap passes into these energies.", "At a charge of 0 the electron is loosely trapped. In our tests such ones came out up to 1.1 eV deeper than in HSE06, so that charge's energy and levels aren't settled. That charge may be the lowest in mid-gap, so the energy there isn't settled.", "These numbers aren't settled, and are only for information. The charges that came out stable are +1, 0 and −1. With the Fermi level at the valence-band top, the formation energy came out at 0.97 eV at a charge of 0. A localised carrier's energy is from an orbital of the distorted cell without it, and moves with its band edge from r²SCAN to HSE06. Counted from the valence-band top, the runs put the level (+1/0) at 1.66 eV and the level (0/−1) at 1.89 eV. In mid-gap the formation energy came out at 0.33 eV.", "With the Fermi level less than 0.68 eV above the valence-band top its energy is below zero, so it would form until it had pushed the Fermi level back."], "on_the_method": {"known_error": "Twenty donors' levels were 0.15 eV from measured ones on average, but the seven deeper than 0.1 eV were 0.4 off and the worst 1.4; formation energies were 0.5 eV off for Schottky and Frenkel pairs, nearly all in halides, and a like calculation of neutral oxygen vacancies was 0.8 eV off."}}, "run_times": {"this_property": ["Our DFT code, r²SCAN single point, 2 runs (10 atoms): 8 s (36 k-points) and 19 s (200 k-points) on 4 vCPUs (AMD EPYC 9R45).", "Our DFT code, r²SCAN single point with band energies, 2 runs (10 atoms, 36 k-points): 14 s (bands at 4 k-points) and 42 s (bands at 60 k-points) on 4 vCPUs (Intel Xeon).", "Our DFT code, HSE06 single point (10 atoms, 48 k-points): 87 s on 16 vCPUs (AMD EPYC).", "Our DFT code, r²SCAN single point with band energies (10 atoms, 100 k-points, bands at 4 k-points): 13 s on 4 vCPUs (AMD EPYC).", "Our DFT code, r²SCAN DFPT Γ-point phonons, permittivity and Born charges with their ground state (10 atoms, 64 k-points, 432-point k-mesh for the density and further k-points of its own for the field's response): 2.0 min on 16 vCPUs (AMD EPYC).", "pydefect, finite-size charge corrections, 17 runs: 2 to 4 s each on 4 vCPUs, summing to 41 s.", "Its runs, timed or not, include those on the perfect crystal, and any on an element, but not those behind its hull of competing phases."]}}